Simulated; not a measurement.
{"formula": "Ba7H12Cl2", "space_group": "P-6", "property": "band gap under pressure", "method": {"name": "r²SCAN, from cells of slightly less and more volume with the shape and atoms relaxed, at 0 K", "program": "dft", "known_error": "In our tests of r²SCAN on nine mostly stiff crystals without moments, the gap's dE/d ln V was on average 1.0 eV from the measured one and its dE/dP 7 meV per GPa, though a soft crystal's error per GPa can be many times that."}, "notes": ["The remaining notes are on the crystal's structure and ground state.", "The gap in r²SCAN is typically 20 to 30% too narrow, by our tests."], "values": {"gap_slope_with_pressure_meV_per_GPa": -45.9, "gap_slope_with_log_volume_eV": 1.51, "least_direct_gap_slope_with_log_volume_eV": 1.51, "hydrostatic_bulk_modulus_GPa": 32.8}, "structure": {"cell": {"a": 10.667, "c": 4.224}, "sites": [["Ba", "1a", 0, 0, 0], ["Ba", "3j", 0.4125, 0.11, 0], ["Ba", "3k", 0.1191, 0.7166, 0.5], ["H", "3j", 0.12, 0.277, 0], ["H", "3j", 0.4256, 0.3667, 0], ["H", "3k", 0.049, 0.4389, 0.5], ["H", "3k", 0.2165, 0.1105, 0.5], ["Cl", "1c", "1/3", "2/3", 0], ["Cl", "1f", "2/3", "1/3", 0.5]], "relaxed_in": "r²SCAN", "starting_structure": "a calculated one from the Alexandria database"}, "ground_state": {"method": "r²SCAN", "program": "dft", "energy_above_hull_meV_per_atom": 0, "band_gap_eV": 3.82, "magnetic_order": "none"}, "notes_on_the_results": {"notes": ["With 2% less and more volume (steps of 0.02 in ln V), and the shape and atoms relaxed, the pressure changes by +0.68 and −0.63 GPa, which is a bulk modulus of 32.8 GPa. Each 1% of volume changes a by 0.35% and c by 0.30%.", "The r²SCAN gap changes by −32 meV when squeezed and by +28 meV when stretched, so dE/d ln V is 1.51 eV and dE/dP is −45.9 meV per GPa.", "The gap stays direct, so the least direct gap has nearly the same slope."]}, "run_times": {"this_property": ["r²SCAN relaxation in a fixed cell, 5 runs (21 atoms, 144 k-points): from 10 s (1 step) to 18 s (3 steps) on 16 vCPUs (Intel Xeon), summing to 66 s.", "r²SCAN single point with band energies, 3 runs (21 atoms, 54 k-points, bands at 34 k-points): 9 to 13 s each on 16 vCPUs (Intel Xeon), summing to 35 s.", "Together these used 27 vCPU-minutes."]}}